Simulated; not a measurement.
{"formula": "Ce2PuO4Se", "space_group": "P4/mmm", "property": "altermagnetism and spin splitting", "method": {"name": "r²SCAN+U (U = 1 eV on Ce and 1 eV on Pu)", "program": "dft", "known_error": "Its classing of a given order agreed with a second analysis for all 137 antiferromagnets in our tests, so it is as sure as the calculated order and structure."}, "notes": ["These values belong to the calculated collinear order, which may well not be the real one, and another order would have others.", "The values leave out spin–orbit coupling.", "The remaining notes are on the crystal's structure and ground state.", "The moments on plutonium are the spins alone, without the orbital moment, which opposes the spin and is usually as large or larger. The real moments on plutonium, and their order, may be quite different, or they may vanish.", "An order of f orbitals can distort a crystal far more here than it really does.", "In our tests on UO₂, CeO₂ and CeF₃, the gap in r²SCAN+U was about 1 to 3 eV too narrow (against the measured gaps in Chen and Kaltsoyannis, J. Phys. Chem. C 126, 11426, 2022; Lukens et al., Chemical Science, 2023; and Itoh et al., Journal of Luminescence, 2009).", "r²SCAN+U can choose the wrong magnetic order, or give one to a crystal that really has none."], "caution": "The crystal's structure or ground state is in some doubt; see the notes after the results.", "structure": {"cell": {"a": 3.92, "c": 9.007}, "sites": [["Ce", "2g", 0, 0, 0.2855], ["Pu", "1c", 0.5, 0.5, 0], ["O", "4i", 0, 0.5, 0.1498], ["Se", "1d", 0.5, 0.5, 0.5]], "relaxed_in": "r²SCAN+U (U = 1 eV on Ce and 1 eV on Pu)", "starting_structure": "a calculated one from the Alexandria database"}, "values": {"is_altermagnet": false, "largest_spin_moment_within_a_sphere_μB": 3.84}, "ground_state": {"method": "r²SCAN+U", "program": "dft", "energy_above_hull_meV_per_atom": 5, "magnetic_order": "antiferromagnetic"}, "notes_on_the_results": {"notes": ["In the calculated order, Pu spins are opposed in half of the Pu–Pu pairs at 3.92 Å and in all at 5.54 Å. In the calculated order, Ce spins are parallel out to 3.86 Å, and opposed in half of the Ce–Ce pairs at 3.92 Å and in all at 5.14 Å. The real crystal's pattern can be another.", "It isn't an altermagnet, since a translation takes one spin's atoms to the other's, which makes the two spins' bands the same at every k-point. None of the orders that were searched is one.", "The remaining notes are on the crystal's structure and ground state.", "An order of the f orbitals strains the crystal by up to 1.0% and shifts atoms by up to 0.06 Å, which is averaged out in the structure that is given."]}}